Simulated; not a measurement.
{"formula": "Ba5V3O12F", "space_group": "P6_3/m", "property": "orbital make-up of the electronic states", "method": {"name": "r²SCAN, with Löwdin's projections of the states", "program": "our DFT code", "known_error": "In our tests on 61 crystals, our DFT code and VASP agreed within 0.05 eV on a centre and 1 point on a share nine times in ten, but another choice of orbitals often changes a share by 10 to 60% of itself, and typically moves a centre by 0.1 eV, or by 0.3 for an early metal's d and 0.7 for a metal's p."}, "notes": ["Our DFT code projects the states on free atoms' orbitals, made orthogonal by Löwdin's method, and our own script averages over energy, so counts and shares are approximate.", "A shell's centre is the mean energy of the middle 80% of its filled states, over all its element's atoms, and its marks are the means around their 10% and 90% points. Its count includes its share of the bonds, so a formally empty shell has one too.", "What a shell has below the lowest energy that is counted, as in the 2s bands of N, O and F, is left out, so its count can be short.", "Energies are from the valence-band top, and states are counted down to −12 eV, or −17 for Ba 5p. A shell may have gaps between its marks, so its centre is a mean and needn't be a level. Weight in a distant band can pull a mark far out, and the centre too.", "The shares of the highest filled and the lowest empty state are means over any states that are degenerate with them. Those within 0.3 eV can differ, since a flatter band nearby can outweigh that state.", "The rest of the states lies in shells that aren't named, such as most elements' outer s, or in no orbital, as between the atoms. Most metals' empty p shells aren't projected on, so their neighbours' counts and shares take in part of that weight.", "The empty d shell of Ba is projected on for the shares, and not for the counts.", "The d shell of Ba is wide enough to take in part of the neighbours' states, so its weight in the filled states can be too high.", "These states are calculated without spin–orbit coupling, which would split Ba 5p.", "The remaining notes are on the crystal's structure and ground state.", "In our tests on thirteen oxides of pentavalent V, the gap in r²SCAN was from 13% narrower than the measured one to 30% wider, and more often wider."], "values": {"filled_shells": {"Ba 5p": {"electrons_per_atom": 5.9, "centre_eV": -9.75, "lower_mark_eV": -10.0, "upper_mark_eV": -8.8}, "V 3d": {"electrons_per_atom": 3.0, "centre_eV": -2.45, "lower_mark_eV": -2.8, "upper_mark_eV": -2.0}, "O 2p": {"electrons_per_atom": 5.0, "centre_eV": -1.41, "lower_mark_eV": -2.7, "upper_mark_eV": -0.2}, "F 2p": {"electrons_per_atom": 5.8, "centre_eV": -2.15, "lower_mark_eV": -2.6, "upper_mark_eV": -1.8}}, "shares_within_0.3_eV_of_the_valence_band_top_percent": {"O 2p": 95, "Ba 5d": 2, "the rest": 3}, "shares_within_0.3_eV_of_the_conduction_band_bottom_percent": {"V 3d": 68, "O 2p": 24, "Ba 5d": 5, "the rest": 3}, "shares_of_the_highest_filled_state_percent": {"O 2p": 96, "Ba 5d": 1, "the rest": 3}, "shares_of_the_lowest_empty_state_percent": {"V 3d": 68, "O 2p": 19, "Ba 5d": 10, "the rest": 3}}, "structure": {"cell": {"a": 10.448, "c": 7.871}, "sites": [["Ba", "4f", "1/3", "2/3", 0.0006], ["Ba", "6h", 0.0151, 0.2552, 0.25], ["V", "6h", 0.4015, 0.3677, 0.25], ["O", "6h", 0.1549, 0.6739, 0.25], ["O", "6h", 0.5339, 0.1249, 0.25], ["O", "12i", 0.0918, 0.3466, 0.5765], ["F", "2a", 0, 0, 0.25]], "relaxed_in": "r²SCAN", "starting_structure": "a calculated one from the Materials Cloud three-dimensional crystals database, as copied in the data set Massive Atomic Diversity"}, "ground_state": {"method": "r²SCAN", "program": "our DFT code", "energy_above_hull_meV_per_atom": 0, "magnetic_order": "none"}, "notes_on_the_results": {"notes": ["The highest energy at which Ba 5p holds most of the states is −9.50 eV, and the next band begins 6.40 eV above that."]}, "run_times": {"this_property": ["Our DFT code, r²SCAN single point with density of states, 2 runs (42 atoms, 36 k-points, 252-point k-mesh for the density of states): 62 to 67 s each on 16 vCPUs (AMD EPYC).", "Of these, the runs added for the analysis of the shells (methods run: r²SCAN) used 17 vCPU-minutes.", "Of these, the runs added for the analysis of the band edges (methods run: r²SCAN) used 18 vCPU-minutes.", "A calculation may also rest on runs that weren't added for it."]}}